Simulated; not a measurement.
{"formula": "RbI", "space_group": "Fm-3m", "property": "relaxed structure and ground state", "method": {"name": "vdW-DF3-opt2", "program": "VASP 6.6.1", "in_general": "The crystal is relaxed with density functional theory in VASP, a plane-wave PAW code, using vdW-DF3-opt2, a nonlocal van der Waals functional, with spin. DFT starts from a learned potential's guess (PET-MAD or PET-OMat) where that lies near the starting structure, and from the starting structure too where the guess goes far. A few collinear magnetic orders are tried wherever a moment survives, and the relaxation keeps the starting symmetry unless such an order lowers it. All this is at 0 K, for perfectly ordered crystals, without zero-point energy, spin–orbit coupling or a Hubbard U. VASP gives the energies, forces and stresses, and our own optimiser moves the atoms and the cell, with the stress corrected for the finite cutoff.", "caveats": ["Spin–orbit coupling, which is left out, may narrow this gap. In our tests on 207 iodides, pooled over methods from PBE and r²SCAN to hybrids and G₀W₀, it took 0.2 eV off the gap in the median, and up to 0.5."]}, "structure": {"cell": {"a": 7.277}, "sites": [["Rb", "4a", 0, 0, 0], ["I", "4b", 0.5, 0.5, 0.5]], "relaxed_in": "vdW-DF3-opt2", "starting_structure": "a measured one from the Crystallography Open Database", "before_relaxation": {"space_group": "Fm-3m", "cell": {"a": 7.329}, "sites": [["Rb", "4a", 0, 0, 0], ["I", "4b", 0.5, 0.5, 0.5]]}}, "values": {"volume_Å3_per_atom": 48.17, "density_g_per_cm3": 3.66, "formation_energy_eV_per_atom": -1.526, "band_gap_eV": 3.71, "least_direct_gap_eV": 3.71, "magnetic_order": "none"}, "measured": ["Measured at an unlisted temperature: a = 7.342 Å (Wyckoff, Crystal Structures, volume 1, 1963; COD 9008710). The relaxed volume is 2.6% smaller.", "The calculation began from the structure of COD 9009738 (the Crystallography Open Database).", "That cell is probably in kX units, and so 0.2% too short, which makes its volume 0.6% too small."], "notes_on_the_results": {"notes": ["Relaxed RbI: space group Fm-3m, 2 atoms in the primitive cell, 48.17 Å³ per atom, 3.66 g/cm³", "Neighbours: Rb has 6 I at 3.64 Å [RbI₆ octahedron]. I has 6 Rb at 3.64 Å.", "Formation energy: −1.526 eV per atom, from bcc Rb (space group Im-3m) and solid I₂ (space group Cmce).", "Magnetism: no moments survive from a start with parallel spins.", "Band gap (vdW-DF3-opt2): 3.71 eV, direct, at Γ. Spin–orbit coupling, which is left out, may narrow this gap. In our tests on 207 iodides, pooled over methods from PBE and r²SCAN to hybrids and G₀W₀, it took 0.2 eV off the gap in the median, and up to 0.5."]}, "run_times": {"this_calculation": ["VASP, vdW-DF3-opt2 single point (2 atoms, 4×4×4 k-mesh, spin-polarised, light settings): 12 s on 16 vCPUs (AMD EPYC).", "The learned potential PET-OMat, finite-difference Hessian to precondition DFT's relaxation, 2 runs (2 atoms): 7 to 8 s each on 4 vCPUs (AMD EPYC).", "VASP, vdW-DF3-opt2 relaxation, 2 runs (2 atoms): 41 s (6×6×6 k-mesh, 3 steps) and 53 s (4×4×4 k-mesh, 4 steps) on 16 vCPUs (AMD EPYC).", "VASP, vdW-DF3-opt2 single point with band energies (2 atoms, 5×5×5 k-mesh, bands at 31 k-points): 19 s on 16 vCPUs (AMD EPYC).", "Together these used 34 vCPU-minutes."]}}